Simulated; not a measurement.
{"formula": "Zr2VPd4As4", "space_group": "Pm", "property": "magnetic ground state among collinear orders", "method": {"name": "r²SCAN", "program": "dft", "known_error": "On metals of V to Ni other than oxides and halides in our tests, it told rightly whether a magnet has a net moment or is an antiferromagnet in 82 of 96, made strong magnets' net moments 14% too large on average, and gave moments to 13 of 22 that have no magnetic order. Its competing phases and elements may have used any of our builds. Put on one zero, their energies agreed within 0.13 meV per atom in nine of ten, but about one magnetic run in fifty ended in another state."}, "notes": ["The moments are spins alone, and a site's is that within a sphere whose radius is about 0.4 of its atom's shortest bond.", "A label such as Pd2 counts that element's sites, in the structure's order.", "Plain r²SCAN's moments in the antiferromagnetic metals that we tested were about right where the measured ones are large, but 1 to 2 μB too high where those are about 2 μB or less. Plain r²SCAN also gives moments, small or large, to many metals that have no magnetic order."], "caution": "Some of these results are doubtful; see the notes after them.", "structure": {"cell": {"a": 6.415, "b": 3.921, "c": 7.658, "beta": 90.62}, "sites": [["Zr", "1a", 0, 0, 0], ["Zr", "1b", 0.0835, 0.5, 0.3803], ["V", "1a", 0.5071, 0, 0.8659], ["Pd", "1a", 0.3974, 0, 0.2605], ["Pd", "1a", 0.9042, 0, 0.6314], ["Pd", "1b", 0.1845, 0.5, 0.7516], ["Pd", "1b", 0.6874, 0.5, 0.1248], ["As", "1a", 0.3221, 0, 0.5778], ["As", "1a", 0.7928, 0, 0.3165], ["As", "1b", 0.2954, 0.5, 0.062], ["As", "1b", 0.7543, 0.5, 0.8027]], "relaxed_in": "r²SCAN", "starting_structure": "a calculated one from the Open Quantum Materials Database"}, "values": {"magnetic_order": "antiferromagnetic", "kind_of_order_is_decided_in_this_method": false, "net_moment_μB_per_formula_unit": 0.0, "site_moments_μB": {"V": [1.75, -1.75], "Pd2": [0.04, -0.04], "Pd3": [0.06, -0.06], "Pd4": [0.05, -0.05], "As1": [0.06, -0.06], "As3": [0.04, -0.04], "As4": [0.08, -0.08]}, "list_of_orders": [{"order": "the ground state's order (spins opposed in none of the V–V pairs at 3.92 Å, none at 6.42 Å and all at 7.66 Å)", "energy_meV_per_magnetic_atom": -0.7}, {"order": "parallel spins", "energy_meV_per_magnetic_atom": 0}, {"order": "spins opposed in none of the V–V pairs at 3.92 Å, half at 6.42 Å and none at 7.66 Å", "energy_meV_per_magnetic_atom": 11.5}, {"order": "spins opposed in none of the V–V pairs at 3.92 Å, all at 6.42 Å and none at 7.66 Å", "energy_meV_per_magnetic_atom": 22}, {"order": "spins opposed in all of the V–V pairs at 3.92 Å, none at 6.42 Å and none at 7.66 Å", "energy_meV_per_magnetic_atom": 58}]}, "ground_state": {"method": "r²SCAN", "program": "dft", "energy_above_hull_meV_per_atom": 29}, "notes_on_the_results": {"notes": ["By their coarse meshes of k-points, the list's energies can be several meV off.", "The magnetic order is undecided, since the lowest states are too close to rank with confidence. One of them has a net moment of 1.4 μB per formula unit, and the values are for another. Spins are parallel out to 7.52 Å, and opposed in all of the V–V pairs at 7.66 Å and in none at 7.84 Å. The spins form alternating (001) layers, 7.7 Å apart.", "This is the lowest state found from ten collinear starts. The list's distances and energies, per V, are from rougher runs with fewer k-points, on the structure relaxed from parallel spins. With the full k-points, and relaxed only where that promised a gain, this state lies 0.4 meV per V below parallel spins. Relaxing this order promised next to no gain, so its structure is the one to which the parallel start relaxed. The list leaves out further states, from +30 up."]}}